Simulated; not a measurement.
{"formula": "CaGe2", "space_group": "R-3m", "property": "electric field gradients and quadrupole couplings", "method": {"name": "r²SCAN", "program": "dft", "known_error": "In our tests on 74 crystals, 83 quadrupole couplings of various elements lay typically 10% from the measured ones, and within 25% four times in five, though small ones can be far off."}, "notes": ["The gradients are for atoms at rest. Vzz is the tensor's principal value of largest size. A coupling is the size of eQVzz/h, for the isotope's tabulated quadrupole moment Q (Stone, IAEA, INDC(NDS)-0833, 2021). A site's number counts its element's sites in the structure's order."], "caution": "Some of these results are doubtful; see the notes after them.", "structure": {"cell": {"a": 3.999, "c": 30.387}, "sites": [["Ca", "6c", 0, 0, 0.0808], ["Ge", "6c", 0, 0, 0.1847], ["Ge", "6c", 0, 0, 0.3502]], "relaxed_in": "r²SCAN", "starting_structure": "a calculated one from the Materials Project"}, "values": {"sites": {"Ca": {"Vzz_1e21_V_per_m2": -0.08, "asymmetry": 0.0, "Vzz_axis": "along c (towards a neighbouring Ge)", "isotope": "43Ca", "quadrupole_coupling_size_MHz": 0.079, "highest_NQR_line_MHz": 0.017}, "Ge1": {"Vzz_1e21_V_per_m2": -9.0, "asymmetry": 0.0, "isotope": "73Ge", "quadrupole_coupling_size_MHz": 42.6, "highest_NQR_line_MHz": 7.11}, "Ge2": {"Vzz_1e21_V_per_m2": -5.16, "asymmetry": 0.0, "isotope": "73Ge", "quadrupole_coupling_size_MHz": 24.4, "highest_NQR_line_MHz": 4.07}}}, "ground_state": {"method": "r²SCAN", "program": "dft", "energy_above_hull_meV_per_atom": 0, "magnetic_order": "none"}, "notes_on_the_results": {"notes": ["At Ge1 and Ge2, a coarser mesh of k-points may change the gradient by up to a quarter, or by 0.04 × 10²¹ V/m² where it is small."]}, "run_times": {"this_property": ["r²SCAN single point with electric field gradients (6 atoms, 3,267 k-points): 7 s on 16 vCPUs (AMD EPYC).", "r²SCAN single point with electric field gradients (6 atoms, 1,728 k-points): 17 s on 4 vCPUs (AMD EPYC).", "Together these used 3.0 vCPU-minutes."]}}